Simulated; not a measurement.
{"formula": "NaCeIn2Br6", "space_group": "R3", "property": "magnetic ground state among collinear orders", "method": {"name": "r²SCAN+U (U = 1 eV on Ce)", "program": "dft", "known_error": "On oxides and halides of Ce and uranium we have tested it on only two measured magnets, which are too few to give its error."}, "notes": ["The moments are spins alone, and a site's is that within a sphere whose radius is about 0.4 of its atom's shortest bond.", "In our tests on UO₂, CeO₂ and CeF₃, the gap in r²SCAN+U was about 1 to 3 eV too narrow (against the measured gaps in Chen and Kaltsoyannis, J. Phys. Chem. C 126, 11426, 2022; Lukens et al., Chemical Science, 2023; and Itoh et al., Journal of Luminescence, 2009)."], "caution": "Some of these results are doubtful; see the notes after them.", "structure": {"cell": {"a": 8.008, "c": 19.684}, "sites": [["Na", "3a", 0, 0, 0], ["Ce", "3a", 0, 0, 0.4957], ["In", "3a", 0, 0, 0.282], ["In", "3a", 0, 0, 0.7862], ["Br", "9b", 0.0844, 0.3457, 0.5708], ["Br", "9b", 0.0819, 0.7244, 0.0688]], "relaxed_in": "r²SCAN+U (U = 1 eV on Ce)", "starting_structure": "a calculated one from the Alexandria database"}, "values": {"magnetic_order": "ferromagnetic", "kind_of_order_is_decided_in_this_method": false, "net_moment_μB_per_formula_unit": 1.0, "magnetisation_T": 0.032, "site_moments_μB": {"Ce": 1.01}}, "ground_state": {"method": "r²SCAN+U", "program": "dft", "energy_above_hull_meV_per_atom": 35}, "notes_on_the_results": {"notes": ["The magnetic order is undecided, since the lowest states are too close to rank with confidence. One of them has opposed spins and no net moment, and the values are for another. The spins lie 8.0 Å or more apart and hardly couple, so they would be paramagnetic at all but the lowest temperatures.", "This is the lowest state found from five collinear starts. With the full k-points, and relaxed only where that promised a gain, the best other state, in which the share of Ce–Ce pairs that are opposed is none at 8.01 Å and all at 8.03 Å, lies within 0.1 meV per Ce of it.", "The electrons with a U may settle in several states, and this is the lowest that a search found in this cell. The moment on Ce is the spin alone, without the orbital moment, which opposes the spin and is usually larger. A run that starts from free atoms' orbitals, with high parallel spins, ends instead in a metal. That lies 58 meV per atom above the lowest state that a search of the orbitals finds, with both on a starting guess that a learned potential had relaxed and DFT hadn't."]}}